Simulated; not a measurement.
{"material": "amorphous Hf₅₆Nb₄₄ oxide", "nominal_atomic_percent": {"Hf": 17.39, "Nb": 13.66, "O": 68.94}, "how_its_cells_were_made": "The learned potential PET-MAD-S 1.6 cooled 6 melts of about 102 atoms (starting temperature 4000 to 4500 K) at 89 to 99 K/ps, with its pressure corrected to DFT's, to 45% of their starting temperature, and then to 300 K in a few ps. VASP, in r²SCAN+rVV10 without spin, then relaxed each glass's atoms and volume at 0 K. Springs kept the hot anions from pairing. So fast a quench leaves more disorder than a real glass has, and the composition may really crystallise or unmix.", "cell": "Number 6 of 6. One cell's values scatter about the glass's.", "atoms_in_the_cell": {"Hf": 18, "Nb": 14, "O": 71}, "structure": {"method": "A learned potential's quench, last relaxed in r²SCAN+rVV10 by our DFT code.", "cubic_cell_side_angstrom": 11.085, "positions_angstrom": {"Hf": [[1.72, 5.62, 6.17], [0.78, 6.69, 0.67], [10.76, 1.46, 10.27], [8.18, 8.62, 3.87], [10.57, 2.66, 7.14], [10.73, 3.09, 2.1], [2.65, 10.03, 9.7], [3.44, 8.69, 6.65], [1.21, 8.61, 4.16], [10.05, 5.94, 3.51], [7.22, 10.43, 6.34], [2.77, 3.25, 0.89], [4.54, 10.76, 4.45], [6.06, 5.6, 10.56], [8.09, 7.59, 0.59], [5.69, 2.89, 2.35], [10.21, 0.44, 4.11], [8.41, 11.01, 1.21]], "Nb": [[5.54, 7.73, 2.58], [0.27, 10.68, 7.4], [6.47, 2.61, 7.88], [8.28, 5.38, 8.54], [9.93, 7.91, 6.6], [5.86, 8.13, 8.55], [2.56, 5.48, 3.06], [8.12, 3.94, 5.02], [1.98, 2.62, 4.74], [7.75, 2.66, 10.84], [4.82, 11.07, 1.3], [2.83, 2.47, 8.39], [2.68, 5.69, 9.17], [10.53, 9.31, 10.32]], "O": [[0.33, 2.1, 3.85], [11.03, 6.42, 6.63], [6.33, 10.73, 0.44], [9.05, 10.18, 2.97], [8.83, 7.12, 2.47], [10.81, 5.27, 1.68], [0.88, 2.49, 8.78], [10.15, 7.58, 0.09], [10.62, 10.75, 0.45], [2.46, 7.31, 5.34], [6.81, 1.62, 9.42], [7.29, 1.78, 1.4], [6.63, 3.53, 3.99], [2.56, 4.5, 7.69], [0.96, 2.31, 0.58], [9.11, 10.8, 5.69], [8.81, 0.98, 10.58], [6.35, 3.88, 0.67], [9.65, 1.37, 2.29], [6.66, 10.06, 4.48], [9.2, 2.52, 5.61], [4.73, 3.01, 7.98], [4.15, 8.99, 8.87], [0.58, 10.34, 3.61], [7.02, 9.47, 8.13], [2.94, 4.4, 4.77], [9.55, 3.19, 0.11], [3.37, 10.3, 0.42], [8.63, 9.4, 10.9], [2.11, 10.05, 7.61], [3.17, 1.32, 4.25], [4.64, 9.56, 2.66], [3.17, 0.9, 9.3], [6.44, 7.39, 4.06], [6.43, 6.15, 8.51], [9.6, 4.04, 8.23], [2.63, 2.09, 6.61], [7.11, 8.86, 1.97], [3.05, 3.76, 10.04], [7.05, 3.97, 9.44], [4.2, 6.23, 10.12], [10.22, 9.2, 8.31], [0.89, 5.7, 4.15], [8.76, 5.69, 5.14], [6.28, 6.44, 1.37], [8.22, 5.86, 10.45], [5.38, 0.94, 2.99], [8.2, 8.39, 5.95], [0.4, 0.9, 6.07], [0.72, 3.72, 5.99], [10.22, 7.86, 4.47], [1.28, 8.57, 10.55], [2.36, 5.37, 1.12], [6.75, 1.31, 6.59], [2.95, 9.59, 4.79], [0.7, 10.85, 9.45], [10.05, 0.97, 8.22], [9.35, 4.0, 3.38], [1.04, 5.82, 9.95], [1.7, 3.56, 2.71], [8.97, 7.0, 8.06], [2.49, 7.02, 7.83], [5.12, 7.64, 6.88], [4.26, 1.86, 0.93], [7.37, 4.13, 6.9], [6.43, 7.76, 10.39], [1.41, 7.48, 2.45], [3.96, 6.71, 3.02], [4.09, 4.06, 2.36], [4.89, 10.29, 6.34], [0.3, 9.17, 6.13]]}}, "density": {"method": "The volume that VASP's r²SCAN+rVV10 gave after the learned potential's quench.", "known_error": "It was 4% from the measured density (root mean square) in 45 oxide glasses and dense films.", "g_per_cm3": 6.89}, "thermal_conductivity": {"method": "Calculated by the harmonic theory of Allen and Feldman, in r²SCAN+rVV10 without spin, by our plane-wave PAW DFT code. That relaxed the cell's atoms again at its volume, to 0.003 eV/Å, and found its force constants by perturbation theory, at 500 eV and Γ. They were interpolated to 4×4×4 wavevectors, with the long-ranged forces of the Born charges. A mode's diffusivity sums its couplings to the others by the heat flux, and we gave that sum's delta function a Gaussian's standard deviation of 1.1 meV, which is four spacings of the lower half of the modes. The modes have Bose–Einstein statistics, and the structure is frozen at every temperature. Anharmonicity, the long free paths of sound waves, any electrons' heat and a film's interfaces are left out.", "known_error": "It usually reads low, and it failed its check on films. For about 55 bulk oxide glasses at room temperature, it gave a median 0.8 of the measured value, and 0.65 to 1.1 for eight in ten. About a quarter of those were measured as diffusivities, which we multiplied by our own heat capacities. For 19 oxide and nitride films the median was 0.8 too, but that range was 0.5 to 1.6, and it predicted the changes between one laboratory's films no better than assuming none. In–Zn and In–Ga–Zn oxides read 0.45 to 0.75, and no oxide of Hf or Zr could be checked. Other temperatures are nearly unchecked, and the cold values can be much lower still, as Si₃N₄'s was at 100 K.", "at_300_k_w_per_m_k": 0.767, "along_x_y_and_z_at_300_k_w_per_m_k": [0.784, 0.767, 0.752], "by_temperature_w_per_m_k": {"100 K": 0.373, "150 K": 0.514, "200 K": 0.623, "250 K": 0.706, "300 K": 0.767, "400 K": 0.848, "500 K": 0.894, "600 K": 0.923}}, "dielectric_response": {"method": "Perturbation theory in r²SCAN+rVV10 by our DFT code, on a shifted 2×2×2 mesh, with the ions' part from the harmonic modes at Γ. One soft mode can dominate that part in a cell.", "known_error": "These weren't themselves checked against measurements. In 356 oxide cells both constants were a median 2% above those of a method in VASP, whose static constant erred by about 25% against measured oxides. That one was 1.6 to 1.8 times too high for five of nine films with much La or Zr, and only 0.4 to 0.6 of the four highest measured constants, those of Nb₂O₅, SrTa₂O₆, LaLuO₃ and a bismuth borate.", "electronic_dielectric_constant": 4.46, "static_dielectric_constant": 18.8, "mean_born_charges_e": {"Hf": 5.2, "Nb": 5.79, "O": -2.46}}, "run_times": ["r²SCAN+rVV10 relaxation, perturbation theory with a field and Allen–Feldman sums in our DFT code (103 atoms): 859 s on 16 vCPUs (AMD EPYC)."]}